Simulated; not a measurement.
{"fragment": "N2H4", "formula": "H4N2", "covered_by": "PhEt*, 3 in the cell, or 1.8 a nm²", "abbreviations": {"PhEt": "ethylbenzene, C8H10"}, "face": "Ru(10-15)", "about": "Part of a network of reactions for the thermal atomic layer deposition of Ru on itself. The slab was cut from the crystal at rev-vdW-DF2's lattice (a = 2.711, c = 4.276 Å), and is 7.2 Å thick, with its lowest 50% of atoms held. It has narrow (0001) terraces, between steps of both close-packed sorts. In rev-vdW-DF2's tests of this slab with Cl, CO and an adatom, a finer k-mesh than the energies' moved an energy of adsorption by up to 0.01 eV (0.6%), a wider cell (where the site was the same) by 0.01 eV (0.6%), and more held layers by 0.13 eV (7.0%), where the percentages are of those energies' mean size.", "method": "Plane-wave PAW DFT in our DFT code. rev-vdW-DF2 made the structures and vibrations, from starts that learned potentials proposed, and r²SCAN+rVV10, optB88-vdW and RPBE are single points on those structures. optB88-vdW is close kin to rev-vdW-DF2, so their agreement shows little. RPBE has no dispersion, so it binds large fragments too weakly, to the slab and to each other. A star marks what is adsorbed. Energies are electronic, with no zero-point energy unless they say so. PET-MAD ran with D3 dispersion. The slab is Ru100, with its lowest 50 atoms held, in a cell of 1.69 nm² by 25 Å, with a dipole correction. Its k-mesh is 2×2 shifted for structures and 2×2 shifted for energies, which are extrapolated from a Gaussian smearing of 0.2 eV. Each energy had a search for lower electronic states. rev-vdW-DF2's also tested for a magnet, and the other methods have spin only where it found one. In a bond or a structure the slab's atoms are marked (s) and the layer's (l), and z is from the slab's highest atom under the layer alone. Atoms count as bonded within 1.22 times the sum of their covalent radii plus 0.1 Å, and hollows of different stacking aren't told apart. Wavenumbers are with the slab held still, so by the reduced mass the stretch of a bond to one of its atoms is too low, by up to about half where that atom is much the lighter. The layer is held still too, so the stretch of a heavy atom's bond to one of its light atoms can be several times too low. The layer's copies are spectators, and whatever the equation names is added to them. Every structure has that same count, which stay whole on the slab but are arranged anew, and its energy is taken against the layer alone, as its own search arranged it, which needn't be the lowest way. What is added can squeeze the spectators into the rest of a small cell, which can cost more than on a wide face at this coverage. Only a metal atom that is added, bare or in a complex, may bond to spectators, and not if one of its ligands is their like. Any other bond to one counts as another species, and so as another step. Whether such a layer would form, or last at a process's temperature, isn't tested here.", "the_layer_alone_in_rev-vdW-DF2": {"copies_by_their_bonds": {"C to 1 Ru (×6)": 2, "C to 1 Ru (×5)": 1}}, "known_errors": ["Against 9 binding energies of H, O and small molecules on Ru, Rh and Ir, derived from measurements, the mean absolute error was 0.33 eV (29% of the mean size) in rev-vdW-DF2, 0.49 (43%) in r²SCAN+rVV10, 0.33 (29%) in optB88-vdW and 0.29 (25%) in RPBE. In rev-vdW-DF2, all of them were too strong. RPBE's error is mostly that of NH₃ and two alkanes, which it binds too weakly or not at all. In rev-vdW-DF2, 7 differences between them of over 0.2 eV (0.61 on average) were 25% off, and 100% had the right sign. So rev-vdW-DF2 missed our pass mark (0.2 eV and 25%, with differences under 50% off and 85% right in sign). Trends between faces are barely tested. No measured case had a halogen, a precursor or a large ligand, or was on Mo or a compound.", "That check is of clean faces. Among spectators only two values were checked, water's binding among O on Ru and CO's barrier to burning among O on Rh (with 0.44 of a layer, against the measured 0.5), and the mean absolute error was 0.18 eV (20% of the mean size) in rev-vdW-DF2, 0.33 (37%) in r²SCAN+rVV10, 0.18 (21%) in optB88-vdW and 0.27 (30%) in RPBE. These are too few for a pass.", "A lower arrangement may exist. A fragment that is no step's reactant has seldom had such a start.", "Of 161 random states and tops on covered faces, a search twice as long from another seed found one lower by over 0.1 eV for 29 (18%), by 1.12 eV at most, and only a higher one for 25. It found one for 1 of the 2 that had none.", "In 14 random cases with no spin in the narrower cells, VASP's r²SCAN+rVV10 gave the saddles' heights over their two ends within 0.008 eV of this program's on average (1.0% of their mean size), and 0.04 eV at worst."], "search": "The learned potential PET-MAD relaxed 66 starts, and then 32 changes to the lowest. Another learned potential relaxed the lowest again. DFT relaxed 4 of the proposed structures.", "reaction": "N2H4(g) → N2H4*", "its_energy_eV": {"covered": {"rev-vdW-DF2": -1.43, "r²SCAN+rVV10": -1.54, "optB88-vdW": -1.43, "RPBE": -0.7, "range": "0.84 eV, 66% of their mean size (0.11 eV without RPBE)", "signs": "agree"}, "clean": {"rev-vdW-DF2": -2.04, "r²SCAN+rVV10": -2.25, "optB88-vdW": -2.0, "RPBE": -1.19}}, "rise_from_the_clean_face_eV": {"rev-vdW-DF2": 0.61, "r²SCAN+rVV10": 0.7, "optB88-vdW": 0.57, "RPBE": 0.49, "range": "0.21 eV, 35% of their mean size (0.13 eV without RPBE)", "signs": "agree"}, "in_rev-vdW-DF2": {"bonded": "N to 1 Ru (×2)", "bonded_on_the_clean_face": "N to 1 Ru (×2)", "bonds_to_the_slab_Å": {"N1–Ru(s)": [2.2], "N4–Ru(s)": [2.24]}, "own_bonds_Å": {"N1–H2": 1.03, "N1–H3": 1.03, "N1–N4": 1.46, "N4–H5": 1.03, "N4–H6": 1.03}, "bader_charge_e": 0.11, "bader_charges_e": {"N1": -0.69, "H2": 0.39, "H3": 0.36, "N4": -0.68, "H5": 0.38, "H6": 0.35}, "work_function_eV": {"the_layer_alone": 3.6, "with_it": 3.13}, "wavenumbers_cm-1": "84 157 172 279 360 468 538 862 1017 1050 1168 1318 1528 1555 3212 3225 3309 3343", "to_the_nearest_spectators_Å": ["H5–H(l) 2.09", "H6–H(l) 2.13", "H3–H(l) 2.46"], "structure_Å": "N1 0.00 0.00 1.98; H2 0.91 0.48 1.88; H3 -0.49 0.36 2.82; N4 0.27 -1.44 2.08; H5 -0.61 -1.88 2.37; H6 0.97 -1.63 2.81; Ru(s) -0.76 0.28 -0.06; Ru(s) 0.55 -2.07 -0.05; H(l) -1.73 -3.39 1.45; H(l) 2.48 -3.04 2.28; H(l) -2.80 1.15 3.05"}, "notes": ["Some of the clean face's values are from a cell of another width."], "run_times": ["a search for a fragment's layers with the learned potential PET-MAD (190 atoms): 4,506 s on 16 vCPUs (AMD EPYC).", "anneals by molecular dynamics, and relaxations with a learned potential, and not DFT (154 atoms): 36 s on one shared H100.", "relaxations with a learned potential, and not DFT, 2 runs (154 to 160 atoms): 2 s each on one shared H100.", "rev-vdW-DF2 relaxation of a slab in our DFT code, 8 runs (154 to 160 atoms): 366 to 1,750 s each on 16 vCPUs (AMD EPYC, Intel Xeon).", "rev-vdW-DF2 single point on a slab in our DFT code, with a search for lower electronic states, 4 runs (154 to 160 atoms): 62 to 994 s each on 16 vCPUs (AMD EPYC).", "a search for a fragment's poses with the learned potential PET-MAD (106 atoms): 258 s on 16 vCPUs (AMD EPYC).", "a search for a fragment's poses among spectators with the learned potential PET-MAD (160 atoms): 846 s on 16 vCPUs (Intel Xeon).", "r²SCAN+rVV10 single point on a slab in our DFT code, with a search for lower electronic states, 2 runs (154 to 160 atoms): 433 to 461 s each on 16 vCPUs (AMD EPYC, Intel Xeon).", "optB88-vdW single point on a slab in our DFT code, with a search for lower electronic states, 2 runs (154 to 160 atoms): 101 to 121 s each on 16 vCPUs (AMD EPYC).", "RPBE single point on a slab in our DFT code, with a search for lower electronic states, 2 runs (154 to 160 atoms): 66 to 196 s each on 16 vCPUs (AMD EPYC, Intel Xeon).", "rev-vdW-DF2 force constants of an adsorbate by finite differences in our DFT code (160 atoms): 3,042 s on 16 vCPUs (Intel Xeon)."]}